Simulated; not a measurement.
{"formula": "Pu2O3", "space_group": "Ia-3", "property": "relaxed structure and formation energy", "method": {"name": "r²SCAN", "program": "dft", "known_error": "On compounds of Pa to Cm in our tests, with or without rVV10, it missed over 50 measured formation enthalpies by 0.07 to 0.08 eV per atom and 147 volumes by 2.2% on average."}, "notes": ["A learned potential took the relaxation's first steps, and DFT finished it. No distortion of lower symmetry was looked for, except any that an order of spins or orbitals brings, so the crystal may be unstable against one.", "The values with spin–orbit coupling rest on a further run, with no atom moved and the spins started along c. All the others leave it out. With Pa to Cm we haven't tested the coupling's effect on the formation energy against measurement, and it can differ much between functionals and between programs.", "The hull is built from a list of measured and predicted phases of these elements, in the same method. Most of those were relaxed by a learned potential and then loosely by DFT, which in a few left the potential's cell as it was.", "In our tests the cohesive energies of Th to Cm missed by up to 1 eV per atom.", "The density takes Pu's mass number as 244.", "A label such as Pu1 counts that element's sites, in the structure's order.", "A partly filled 5f shell has several states in r²SCAN, and a calculation can end in one that is up to 0.1 eV per atom above the lowest, with another gap and another ranking of the magnetic orders.", "The moments on plutonium are the spins alone, without the orbital moment, which opposes the spin and is usually as large or larger. The real moments on plutonium, and their order, may be quite different, or they may vanish. With five 5f electrons plutonium's real moment is about 1 μB at most, and with six it is zero, so a larger spin here doesn't mean a larger real moment.", "Plutonium has no stable isotope, so this crystal is radioactive.", "With spin–orbit coupling a gap in r²SCAN is usually too narrow, so it needn't be nearer the real one than the gap without.", "r²SCAN can choose the wrong magnetic order, or give one to a crystal that really has none."], "structure": {"cell": {"a": 10.996}, "sites": [["Pu", "8a", 0, 0, 0], ["Pu", "24d", 0.2742, 0, 0.25], ["O", "48e", 0.103, 0.1369, 0.6301]], "relaxed_in": "r²SCAN", "before_relaxation": {"source": "a calculated one from the Materials Project", "space_group": "Ia-3", "cell": {"a": 10.969}, "sites": [["Pu", "8a", 0, 0, 0], ["Pu", "24d", 0.273, 0, 0.25], ["O", "48e", 0.1037, 0.1367, 0.6295]]}}, "values": {"formation_energy_eV_per_atom": -3.435, "energy_above_hull_meV_per_atom": 0, "cohesive_energy_eV_per_atom": 6.44, "band_gap_eV": 0.19, "gap_is_direct": true, "least_direct_gap_eV": 0.19, "density_g_per_cm3": 10.71, "volume_Å3_per_atom": 16.62, "magnetic_order": "ferromagnetic", "kind_of_order_is_decided_in_this_method": true, "net_moment_μB_per_formula_unit": 10.0, "formation_energy_with_spin_orbit_eV_per_atom": -3.409, "band_gap_with_spin_orbit_eV": 0.0, "dimensions_of_bonding": 3, "is_polar": false, "nearest_neighbours_Å": {"Pu–O": 2.31}, "neighbours": {"Pu1": "6 O at 2.37 Å [PuO₆ octahedron, angles 78 to 102°]", "Pu2": "6 O (2 at 2.31, 2 at 2.37 and 2 at 2.41 Å)", "O": "4 Pu (1 at 2.31, 2 at 2.37 and 1 at 2.41 Å)"}, "shortest_distances_of_other_pairs_Å": {"Pu–Pu": 3.7}, "lowest_mixture_of_other_formulas": [{"formula": "Pu7O12", "space_group": "R-3", "share_of_atoms": 0.76, "formation_energy_eV_per_atom": -3.528, "structure_is_by_analogy": true}, {"formula": "PuO", "space_group": "R-3m", "share_of_atoms": 0.24, "formation_energy_eV_per_atom": -2.91, "structure_is_from": "the Materials Project"}], "energy_above_that_mixture_meV_per_atom": -55}, "measured": ["Measured: density 10.2 g/cm³ (cubic, theoretical density).", "Measured: density 10.5 g/cm³ (cubic, 298 K).", "Measured on Pu2O3 (hexagonal, P-3m1): formation enthalpy -408.7 kcal/mol (derived from high-temperature data corrected to 298 K, emf oxygen potentials).", "Measured on Pu2O3 (P-3m1): formation enthalpy -1656 kJ/mol (298 K, assessed from high-temperature oxygen equilibrium measurements).", "Measured on Pu2O3 (beta, P-3m1): formation enthalpy -1715.4 kJ/mol.", "Measured on Pu2O3 (P-3m1): volume 15.10 Å³/atom (diffraction).", "Measured on Pu2O3 (P-3m1): volume 15.21 Å³/atom (diffraction)."], "notes_on_the_results": {"notes": ["Through its 6 O, each Pu shares edges with 6 Pu, and corners with 6 Pu (Pu–O–Pu 121 to 122°).", "The formation energy is relative to distorted δ-Pu (not its usual form, antiferromagnetic in r²SCAN, unlike the real metal) and O₂ molecules.", "Another structure of this formula, one built by analogy with a form of Sm₂O₃, in space group C2/m, lies 57 meV per atom above the crystal.", "The relaxed crystal is itself among the listed phases, one from the Materials Project, and the Materials Project or the COD lists a sample in its space group.", "A distortion to a lower symmetry strains the crystal by up to 0.4% and shifts atoms by up to 0.02 Å, which is averaged out in the structure that is given. Before that averaging, Pu1 has 6 O (2 at 2.35, 2 at 2.36 and 2 at 2.39 Å).", "The band gap is direct, at Γ. Both edges of the gap belong to the majority spin. r²SCAN puts the filled 5f levels of plutonium too high and the empty ones too low, so the real gap may be much wider than r²SCAN's, as it was by 1.5 to 2 eV in our tests of three dioxides.", "With spin–orbit coupling any gap is at most 0.03 eV."]}, "run_times": {"relaxation_and_ground_state": ["The learned potential PET-OMat, first guess at the structure, which DFT may not use (40 atoms): 9 s on 4 vCPUs (AMD EPYC).", "r²SCAN single point, 77 runs (spin-polarised): from 67 s (40 atoms, 3×3×3 k-mesh, light settings) to 39 min (80 atoms, 32 k-points) on 16 vCPUs (AMD EPYC), summing to 12 h.", "r²SCAN single point, 8 runs (40 atoms, 4×4×4 k-mesh, spin-polarised): from 6.6 min to 15 min (both of those: light settings) on 32 vCPUs, summing to 77 min.", "r²SCAN relaxation, 9 runs (40 atoms, spin-polarised): from 5.6 min (72 k-points, 2 steps) to 40 min (3×3×3 k-mesh, 6 steps) on 16 vCPUs (AMD EPYC), summing to 2.3 h.", "r²SCAN relaxation, 2 runs (3×3×3 k-mesh, spin-polarised): 26 min (40 atoms, 6 steps) and 2.3 h (80 atoms, 9 steps) on 32 vCPUs (AMD EPYC).", "r²SCAN single point, with its SCF unconverged (40 atoms, 4×4×4 k-mesh, spin-polarised, light settings): 14 min on 16 vCPUs (AMD EPYC).", "r²SCAN relaxation, with its SCF unconverged, 4 runs (3×3×3 k-mesh, spin-polarised): from 3.8 min (40 atoms) to 24 min (80 atoms) on 16 vCPUs (AMD EPYC), summing to 38 min.", "r²SCAN single point with band energies, 3 runs (40 atoms, spin-polarised): from 3.1 min (3×3×3 k-mesh, bands at 12 k-points) to 6.6 min (72 k-points, bands at 54 k-points) on 16 vCPUs (AMD EPYC), summing to 14 min.", "r²SCAN+SOC single point with band energies (40 atoms, 3×3×3 k-mesh, bands at 12 k-points): 42 min on 16 vCPUs (AMD EPYC).", "Together these used 387 vCPU-hours."]}}